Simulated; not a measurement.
{"formula": "Cs2BaP2O6", "space_group": "R-3m", "property": "refractive index and optical absorption", "method": {"name": "r²SCAN by independent particles, moved to HSE06's gap, without excitons, local fields, phonons or spin–orbit coupling", "program": "dft", "known_error": "In our tests on 54 crystals with direct gaps over 1.2 eV, it missed the refractive index measured below the gap by 3% on average, while Abbe numbers were about a quarter too high, and absorption near the edge was often only half the measured."}, "notes": ["The onsets share the error of HSE06's gap. In our tests on 19 crystals other than halides to which it gave over 6 eV, HSE06 missed the measured gap, mostly an edge of absorption, by 0.65 eV on average, and was usually too narrow.", "The remaining notes are on the crystal's structure and ground state.", "The gap in r²SCAN is typically 20 to 30% too narrow, by our tests."], "structure": {"cell": {"a": 6.33, "c": 18.273}, "sites": [["Cs", "6c", 0, 0, 0.2297], ["Ba", "3a", 0, 0, 0], ["P", "6c", 0, 0, 0.44], ["O", "18h", 0.1343, 0.8657, 0.5841]], "relaxed_in": "r²SCAN", "starting_structure": "a calculated one from the Alexandria database"}, "values": {"refractive_index_at_long_wavelengths": 1.69, "electronic_permittivity": 2.85, "refractive_index_at_589_nm": 1.71, "refractive_index_at_589_nm_by_polarisation": {"across c": 1.71, "along c": 1.7}, "birefringence_at_long_wavelengths": 0.011, "birefringence_at_589_nm": 0.01, "abbe_number": 54, "onset_of_direct_absorption_at_1_per_μm_eV": 6.56, "onset_above_band_gap_eV": 0.52, "onset_of_direct_absorption_at_10_per_μm_eV": 6.91, "direct_absorption_at_589_nm_per_μm": 0, "efficiency_of_an_ideal_solar_cell_0.5_μm_thick_by_direct_absorption_percent": 0.0}, "ground_state": {"method": "r²SCAN", "program": "dft", "energy_above_hull_meV_per_atom": 10, "magnetic_order": "none"}, "notes_on_the_results": {"notes": ["Every transition is moved up by 0.79 eV, which makes the least direct gap 6.45 eV, as in HSE06. The band gap in HSE06 is 6.04 eV, and without phonons nothing is absorbed between the two.", "The transition across r²SCAN's least direct gap, at Γ, is forbidden or nearly so: its Kane energy 2|p|²/m is under 0.01 eV. The first transition at that point whose mean Kane energy is 1 eV or more lies 1.21 eV higher.", "Some polarisation reaches 1 per μm at 6.51 eV, and at 6.75 eV all of them do, a spread of 0.24 eV. By axis, it is first reached at 6.75 eV across c and 6.51 eV along c.", "Up to 13 eV, the mean ε₂, smoothed by 0.1 eV, has peaks of 2.9 at 8.6 eV, 3.2 at 9.2 eV and 2.3 at 12.4 eV."]}, "run_times": {"this_property": ["HSE06 single point with band energies (11 atoms, 25 k-points, bands at 4 k-points): 12 s on 16 vCPUs (Intel Xeon).", "r²SCAN single point with independent-particle optics (11 atoms, 108 k-points, 87 bands, k·p interpolation between the k-points): 20 s on 4 vCPUs (AMD EPYC).", "r²SCAN single point with independent-particle optics (11 atoms, 108 k-points, 1 k-point for the optics, 33 empty bands): 8 s on 4 vCPUs (AMD EPYC).", "Together these used 5.1 vCPU-minutes."]}}